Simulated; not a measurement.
{"formula": "Co3Zn5", "space_group": "Cmmm", "property": "Bader charges", "method": {"name": "r²SCAN, with Bader's analysis of the density", "program": "our DFT code", "known_error": "In our tests on over 100 crystals, our DFT code's and VASP's mean charges of an element differed by 0.01 e in the median, and by about 0.3 e at most, in perchlorates, where our DFT code's match a calculation with all the electrons."}, "notes": ["Sites are numbered by element in the order of the structure's list, and are given only where an element's atoms differ by 0.05 e or more.", "A Bader charge is not an oxidation state: in a salt it's usually smaller, and in an alloy it also counts how the atoms share the space.", "Our own script averages the atoms' charges, and gives any maximum of the density on a bond between two like atoms of a non-metal or metalloid to those atoms.", "Electrons between the atoms, as in an electride, count as an atom's unless the density has a maximum there.", "The remaining notes are on the crystal's structure and ground state.", "r²SCAN puts the magnetic metals Cr, Fe and Co too low in energy beside many of their compounds, so one that has been made can seem unstable, most of all where that element is among its competing phases.", "r²SCAN can give a metal moments that are too large, or that the real one lacks, and can choose the wrong order."], "values": {"mean_charges_e": {"Co": -0.08, "Zn": 0.05}, "charges_of_unlike_sites_e": {"Co1": -0.13, "Co2": -0.06}, "mean_basin_volumes_Å3": {"Co": 12.6, "Zn": 12.4}}, "structure": {"cell": {"a": 7.292, "b": 7.396, "c": 3.704}, "sites": [["Co", "2a", 0, 0, 0], ["Co", "4j", 0, 0.2541, 0.5], ["Zn", "2b", 0.5, 0, 0], ["Zn", "4e", 0.25, 0.25, 0], ["Zn", "4h", 0.2384, 0, 0.5]], "relaxed_in": "r²SCAN", "starting_structure": "a calculated one from the Alexandria database"}, "ground_state": {"method": "r²SCAN", "program": "our DFT code", "energy_above_hull_meV_per_atom": 65, "magnetic_order": "ferromagnetic"}, "run_times": {"this_property": ["Our DFT code, r²SCAN single point with Bader charges (8 atoms, 896 k-points, spin-polarised): 42 s on 16 vCPUs (AMD EPYC)."]}}